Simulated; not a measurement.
{"formula": "CdSiP2", "space_group": "I-42d", "property": "barrier to an ion's migration", "of": {"ion": "Cd", "charge": 2, "mechanism": "vacancy", "path": "the easiest"}, "method": {"name": "HSE06 in a supercell, on paths from nudged elastic bands in the learned potential PET-MAD", "program": "The DFT code, with UPET 0.3.1 and ASE 3.30 for the paths", "known_error": "In our tests on 21 barriers of charged defects in insulators, nearly all of them vacancies, HSE06 missed the measured one by 0.16 eV on average and was too low in 17, where r²SCAN missed by 0.13 eV."}, "notes": ["The barrier is the least energy, above the lowest form of one isolated vacancy, at which the hops that were found join into an endless path. The energy to make the vacancy, its binding to other defects, and zero-point motion are left out.", "The potential's own figures and the size corrections come from structures that the learned potential PET-MAD relaxed and DFT didn't. The potential was trained on r²SCAN, and has no notion of charge.", "Each energy has its own size correction, for the strain between the defect and its periodic copies, which the potential finds in a cell of 320 atoms. By a sum over point charges, the charge's interaction with its copies makes the barrier too high by about 0.6 eV divided by the static permittivity, which wasn't calculated.", "HSE06 samples the supercell's whole zone with one special k-point.", "The search follows a limited number of forms and hops, and can miss a lower path.", "Fixed settings of the search for hops, unless a run says otherwise: BFGS relaxes the defect's forms to 0.015 eV/Å or for 150 steps, whichever comes first. Each hop is first relaxed halfway along, in up to 5 of the roomiest ways past the atoms in between. Only hops that may bear on a barrier, and a few more, get a band, by one of those ways. Another way gets one only if its middle lies below that band's top, so a lower way can be missed. A band starts with 5 to 9 images between its ends, and has springs of 1 eV/Å² and the improved tangent. FIRE moves it to 0.3 eV/Å or for 25 steps, and then, with its top image climbing and looser limits for the others, to 0.04 eV/Å or for 80 steps. A band that passes a resting place is split there. A top image that hasn't settled is then moved on its own, by BFGS. A hop is given up if its ends relax to other places, if over 0.12 eV/Å is left on its top image, or if an atom jumps over 2.2 Å between images. In a larger cell BFGS relaxes each form and saddle to 0.01 eV/Å or for 110 steps, with a saddle kept from moving along its band. Any band still running 120 minutes into the search is stopped, and so is any relaxation at 180 minutes.", "Fixed settings of DFT's correction of a hop: it takes up to 10 quasi-Newton steps, which start from the potential's force constants and move no atom over 0.2 Å. They end once the next is predicted to change the energy by under 0.02 eV, or 0.06 after the last that is allowed, and that change is added. A saddle whose first forces reach 0.15 eV/Å (rms) is also tested by a step off it, if any step is left. HSE06 takes its own such steps after the semilocal functional's, from that one's geometry and force constants wherever it has settled the cell.", "The remaining notes are on the crystal's structure and ground state.", "The gap in r²SCAN is typically 20 to 30% too narrow, by our tests."], "values": {"barrier_eV": 0.77, "path_crosses_the_crystal": "in all three directions", "hops_calculated_in_DFT": [{"between": "two Cd sites", "length_Å": 3.87, "direction": "along ⟨201⟩", "saddle_above_the_lowest_form_eV": 0.77}], "neighbours_of_the_moving_ion": {"at_the_limiting_saddle": "3 P at 2.43 to 2.65 Å, 2 more P at 2.97 Å and 2 Si at 3.16 Å", "nearest_other_atom_there": "P at 3.59 Å", "nearest_P_there_had_they_not_moved": "2.18 to 2.79 Å", "nearest_P_when_it_is_on_its_lattice_site": "4 at 2.57 Å"}, "size_correction_in_the_barrier_eV": -0.04, "by_the_learned_potential_alone": {"barrier_eV": 0.78, "energies_along_the_limiting_hop_without_size_correction_eV": [0.01, 0.16, 0.47, 0.7, 0.82, 0.67, 0.44, 0.15, 0.0], "limiting_hop_bows_by_Å": 0.5}}, "structure": {"cell": {"a": 5.694, "c": 10.482}, "sites": [["Cd", "4a", 0, 0, 0], ["Si", "4b", 0, 0, 0.5], ["P", "8d", 0.2962, 0.25, 0.125]], "relaxed_in": "r²SCAN", "starting_structure": "a calculated one from the Open Quantum Materials Database"}, "ground_state": {"method": "r²SCAN", "program": "dft", "energy_above_hull_meV_per_atom": 0, "magnetic_order": "none"}, "notes_on_the_results": {"notes": ["The supercell has 64 atoms and repeats every 11.4 Å, with the crystal's lattice held. The vacancy is made by removing Cd²⁺, against a uniform background charge, so no polaron goes with it. The lattice is r²SCAN's, and HSE06's own could give another barrier. The potential has no notion of charge, so its own energies may be those of another charge.", "For the vacancy, DFT's energy is that of a structure which the potential relaxed and DFT didn't, since DFT's forces on it were already small.", "For comparison, r²SCAN by the DFT code puts the limiting saddle 0.77 eV above the same form of the vacancy, with the same correction for the cell's size, where HSE06 has 0.77. r²SCAN's forces were already small for the vacancy and the saddle, which it left as the potential had relaxed them.", "On the vacancy as the potential had relaxed it, HSE06 found forces of 0.06 eV/Å (rms), for which the change from relaxing, under 0.02 eV, was only estimated. On the saddle as the potential had relaxed it, HSE06 found forces of 0.07 eV/Å (rms), and took 1 step, which moved atoms by up to 0.04 Å.", "In the supercell the potential has 0.82 eV for the saddle that limits its own easiest path, and on the same structures, with no atom moved, a second potential, PET-OMat, has 0.81 eV."]}, "run_times": {"this_property": ["HSE06 single point, 4 runs: from 11 s (8 atoms, 32 k-points) to 59 s (63 atoms, 1 k-point, charged cell) on 16 vCPUs (AMD EPYC), summing to 2.5 min.", "r²SCAN single point, 3 runs: from 6 s (8 atoms, 32 k-points) to 24 s (63 atoms, 1 k-point, charged cell) on 4 vCPUs, summing to 54 s.", "The learned potential PET-MAD, relaxations and nudged elastic bands for a vacancy's hops, then single points of the smaller cell in PET-OMat (63 atoms, at least 1 path, minima and saddles relaxed again with 319 atoms): 94 s on 16 vCPUs (AMD EPYC).", "The learned potential PET-MAD, finite-difference Hessian to precondition DFT's steps, 2 runs (63 atoms): 49 to 58 s each on 4 vCPUs (AMD EPYC).", "Together these used 76 vCPU-minutes."]}}